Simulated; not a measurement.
{"property": "formation energy and charge levels of a defect in a 2D semiconductor or insulator", "host": "monolayer WSe₂ (2H)", "formula": "WSe2", "defect": "an adatom of Ba", "symbol": "Ba_ad", "series": ["Adatoms on monolayer WSe₂, with what is put in changing", "Monolayers with Ba as an adatom, with the host changing"], "method": "Plane-wave PAW DFT in our DFT code, on a free-standing monolayer that repeats only in its plane, with no symmetry and no vibrations. r²SCAN+rVV10 made 91 rough relaxations in a cell of 48 sites at one k-point, from different sites, remade bonds, random moves and net spins, and from the lowest neutral shapes among 120 relaxations in a learned potential. The search had no starts from the learned potential PET-MAD. In 3,051 other cases its starts gave a neutral form over 0.1 eV (4% of a typical gap) below the other first starts' in 1.0%, and such a form of another defect in 2.4%. That test covered only neutral states. r²SCAN+rVV10 relaxed the lowest few at each charge in the main cell of 108 sites at Γ, and HSE06, which has no dispersion here, relaxed the lowest few of those, and each charge's shape at the next. r²SCAN+rVV10 also tried HSE06's lowest. rev-vdW-DF2 relaxed only r²SCAN+rVV10's lowest, or failing that HSE06's. Each of these three functionals has its own lattice, which is held. Forces were brought under 0.025 eV/Å. The charges from −2 to +2 were tried. The screened hybrid is a single point on HSE06's structure. It is r²SCAN with a share of exact exchange that follows the sheet's calculated screening, from 6% at short range to 100% at long range. Spin–orbit coupling is only in the values that name it, which are single points with any moment along the normal. Each listed charge's lowest state in the main cell was tested by our DFT code's search for lower electronic states. A charged cell is corrected to a lone defect by our own form of the dielectric-slab correction (after Komsa and others, Phys. Rev. X 4, 031044), with r²SCAN+rVV10's static polarisabilities and the far atoms' potentials.", "lab_check_and_known_error": "This kind missed its lab check for levels, sites and ionisation energies, and passed it for the type of doping. The levels were measured by tunnelling in Mo and W dichalcogenides on substrates, while these sheets are free, and are themselves uncertain by 0.1 to 0.35 eV. With spin–orbit shifts added, HSE06's one-electron levels missed 21 measured depths by 0.30 eV on average (14% of the gap, against a mark of 10%), mostly by being shallower, and ordered 87% of clearly different pairs rightly. Its charge transition levels missed 12 by 0.29 eV (15%), the screened hybrid's by 0.27 (14%), and both ordered only 55% rightly. HSE06 had the measured type of doping in 24 of 26 cases, and the site, shape or spin in 10 of 14, some of them measured on thicker crystals, and two hosts' ionisation energies missed by 3% on average. Before doubtful measurements were set aside those were 25 of 29, 10 of 15 and, for three hosts, 6%. No formation energy was checked against a measurement. In r²SCAN+rVV10, and mostly in Mo and W dichalcogenides, a cell about twice as large moved formation energies and levels by 0.02 eV on average (under 1% of the mean energy or gap), though a shallow carrier's can move by 0.2. In that functional VASP repeated 49 formation energies to 0.02 eV on average (0.7% of their mean size), and 99 levels to under 0.01 eV (0.3% of the gap). In 59 cases from across this kind, a search with three times the starts found an HSE06 state that was over 0.1 eV lower (4% of a typical gap) at 10 of 195 charges, by up to 0.85 eV, though at none in a Mo or W dichalcogenide.", "definitions": "A defect counts as named while its guests stay near their sites and no other atom leaves its own by most of a bond. Other defects of the same atoms, such as swaps, weren't searched in full. Charge transition levels are thermodynamic, between the lowest shapes and spins found at each charge, and include the weakly screened energy of charging a sheet in vacuum. Of the band gaps, only the screened hybrid's and G₀W₀'s have that energy too, so a level just beyond another method's edge (a negative depth) can be inside a free sheet's gap. The screened hybrid's depths can be a few tenths of an eV too large, as its gap is mostly wider than G₀W₀'s and lacks spin–orbit coupling. A substrate or a dielectric would narrow the gap, and make donors and acceptors shallower. A carrier spreads over the cell if its mean weight on the outer half of the atoms is over 60% of that on all. A charge that is only such a carrier isn't counted, and a method that doesn't hold a charge has no value for its levels. A defect that is positive at mid-gap acts as a donor, and one that is negative as an acceptor, while a neutral one may still be a deep trap. There two charges are given where a level lies within 0.1 eV, and a neutral defect's spread carrier counts as given up. The screening length is 2π times the in-plane polarisability. One-electron levels are Kohn–Sham eigenvalues above that method's valence band, aligned by the far atoms with no charge correction. They're among the ten bands on either side of the last filled one, less those that spread over the cell. Without spin or spin–orbit coupling each holds two electrons. HSE06's solid reservoirs have r²SCAN+rVV10's cells, which are scaled to its own minimum unless they hold layers, chains or molecules. In a limit that is rich in one of the host's elements, the monolayer sets the other's, and no further compound is considered. A method in which the monolayer is unstable against its elements has no such limits. Heights count from the bent sheet, and nearest atoms are in Å from the defect's middle, with z along the normal. Moments are Hirshfeld's. A small v is a vacancy.", "notes": ["In HSE06 the level to the charge -2 lies well inside the conduction band, and isn't listed."], "host_values": {"lattice_constants_Å": {"HSE06": [3.287], "r²SCAN+rVV10": [3.299], "rev-vdW-DF2": [3.304]}, "bonds_in_HSE06_Å": {"W–Se": [2.52]}, "band_gap_eV": {"HSE06": 2.08, "screened hybrid": 2.58, "r²SCAN+rVV10": 1.7, "rev-vdW-DF2": 1.6, "r²SCAN+rVV10 with spin–orbit coupling": 1.41, "G₀W₀ from r²SCAN, on HSE06's structure": 2.35}, "valence_band_from_the_vacuum_eV": {"HSE06": -5.47, "screened hybrid": -5.77, "r²SCAN+rVV10": -5.34, "rev-vdW-DF2": -5.31, "r²SCAN+rVV10 with spin–orbit coupling": -5.09}, "static_screening_length_in_r²SCAN+rVV10_Å": 44.1, "formation_energy_eV_per_formula_unit": {"HSE06": -1.94, "r²SCAN+rVV10": -1.62, "rev-vdW-DF2": -1.48}}, "formation_energy_when_neutral_eV": {"from bcc Ba": {"HSE06": 0.89, "r²SCAN+rVV10": 0.56, "rev-vdW-DF2": 0.66}}, "energy_released_as_the_free_neutral_atom_joins_the_sheet_eV": {"HSE06": 0.87, "r²SCAN+rVV10": 1.62, "rev-vdW-DF2": 1.26}, "charge_with_the_Fermi_level_at_mid_gap": {"HSE06": "+1", "screened hybrid": "+1", "r²SCAN+rVV10": "+1", "rev-vdW-DF2": "+1"}, "charges_stable_within_the_gap": {"HSE06": [2, 1, 0], "screened hybrid": [2, 1, 0]}, "charge_transition_levels": [{"transition": "(+2/+1)", "from_the_vacuum_eV": {"HSE06": -4.81, "screened hybrid": -4.86, "r²SCAN+rVV10": -4.92, "rev-vdW-DF2": -5.08, "r²SCAN+rVV10 with spin–orbit coupling": -4.93}, "above_the_valence_band_eV": {"HSE06": 0.67, "screened hybrid": 0.91, "r²SCAN+rVV10": 0.43, "rev-vdW-DF2": 0.24, "r²SCAN+rVV10 with spin–orbit coupling": 0.16}, "below_the_conduction_band_eV": {"HSE06": 1.41, "screened hybrid": 1.67, "r²SCAN+rVV10": 1.28, "rev-vdW-DF2": 1.36, "r²SCAN+rVV10 with spin–orbit coupling": 1.25}}, {"transition": "(+1/0)", "from_the_vacuum_eV": {"HSE06": -4.0, "screened hybrid": -4.06, "r²SCAN+rVV10": -4.13, "rev-vdW-DF2": -4.28, "r²SCAN+rVV10 with spin–orbit coupling": -4.14}, "above_the_valence_band_eV": {"HSE06": 1.48, "screened hybrid": 1.71, "r²SCAN+rVV10": 1.21, "rev-vdW-DF2": 1.04, "r²SCAN+rVV10 with spin–orbit coupling": 0.95}, "below_the_conduction_band_eV": {"HSE06": 0.6, "screened hybrid": 0.87, "r²SCAN+rVV10": 0.49, "rev-vdW-DF2": 0.56, "r²SCAN+rVV10 with spin–orbit coupling": 0.46}}, {"transition": "(0/-1)", "caution": "Some of these results are doubtful; see the notes after them.", "from_the_vacuum_eV": {"HSE06": -3.12, "screened hybrid": -3.15, "r²SCAN+rVV10": -3.25, "rev-vdW-DF2": -3.47, "r²SCAN+rVV10 with spin–orbit coupling": -3.26}, "above_the_valence_band_eV": {"HSE06": 2.35, "screened hybrid": 2.62, "r²SCAN+rVV10": 2.1, "rev-vdW-DF2": 1.84, "r²SCAN+rVV10 with spin–orbit coupling": 1.83}, "below_the_conduction_band_eV": {"HSE06": -0.28, "screened hybrid": -0.04, "r²SCAN+rVV10": -0.39, "rev-vdW-DF2": -0.24, "r²SCAN+rVV10 with spin–orbit coupling": -0.41}, "notes_on_the_results": {"caution": ["In HSE06, the screened hybrid, r²SCAN+rVV10, rev-vdW-DF2 and r²SCAN+rVV10 with spin–orbit coupling electrons reach far into the cell's vacuum, so that state may not be bound."]}}], "agreement_of_the_methods": "HSE06, r²SCAN+rVV10 and rev-vdW-DF2 agree on the sign of the formation energy from the elements, and span 0.33 eV, or 37% of the largest. HSE06, screened hybrid, r²SCAN+rVV10 and rev-vdW-DF2 agree on its charge at mid-gap. From the vacuum, the 4 functionals' (+2/+1) levels span 0.27 eV, or 13% of HSE06's gap. From the vacuum, the 4 functionals' (+1/0) levels span 0.28 eV, or 13% of HSE06's gap. From the vacuum, the 4 functionals' (0/-1) levels span 0.35 eV, or 17% of HSE06's gap.", "states": [{"charge": 2, "method": "HSE06", "net_spin_μB": 0, "structure": "One Ba lies 2.42 Å beyond the sheet's outer plane of atoms, in line with a site of W along the normal, with 3 Se at 3.11 Å and 1 W at 4.03 Å.", "Bader_charges_e": ["Ba +1.60"], "one_electron_levels_in_the_gap_eV": {"HSE06": ["1.86 (×2): empty, 36% on Se, 35% on W, 29% on Ba", "1.93: empty, 58% on W, 29% on Se, 13% on Ba", "2.01: empty, 64% on W, 26% on Se, 10% on Ba"], "r²SCAN+rVV10 with spin–orbit coupling": ["1.20 (×2): empty", "1.28 (×4): empty", "1.40 (×2): empty"]}, "charge_correction_eV": 3.99, "nearest_atoms": ["Ba 0.00 0.00 4.12", "Se 0.00 1.96 1.70", "Se 1.70 -0.98 1.70", "Se -1.70 -0.98 1.70", "W 0.00 0.00 0.08"], "next_states_found": [{"higher_by_eV": {"HSE06": 0.15}, "net_spin_μB": 0, "structure": "One Ba lies 2.43 Å beyond the sheet's outer plane of atoms, in a hollow, with 3 Se at 3.11 Å and 3 W at 4.50 Å."}]}, {"charge": 1, "method": "HSE06", "net_spin_μB": 1, "structure": "One Ba lies 2.40 Å beyond the sheet's outer plane of atoms, in line with a site of W along the normal, with 3 Se at 3.00 and 3.12 (×2) Å and 1 W at 4.02 Å.", "largest_moments_μB": ["Ba 0.26", "W 0.19", "W 0.19", "Se 0.08", "W -0.06"], "Bader_charges_e": ["Ba +1.40"], "one_electron_levels_in_the_gap_eV": {"HSE06": ["1.60: up, filled, 39% on W, 37% on Se, 23% on Ba", "2.00: up, empty, 70% on W, 24% on Se, 7% on Ba", "2.06: up, empty, 45% on W, 42% on Se, 13% on Ba"], "r²SCAN+rVV10 with spin–orbit coupling": ["1.19: filled", "1.37 (×2): empty"]}, "charge_correction_eV": 1.17, "nearest_atoms": ["Ba 0.00 0.00 4.08", "Se 0.01 1.84 1.71", "Se -1.68 -1.07 1.69", "Se 1.70 -1.07 1.69", "W 0.01 -0.10 0.06"], "next_states_found": [{"higher_by_eV": {"HSE06": 0.16}, "net_spin_μB": 1, "structure": "One Ba lies 2.34 Å beyond the sheet's outer plane of atoms, in a hollow, with 3 Se at 3.03 and 3.07 (×2) Å and 3 W at 4.43 and 4.46 (×2) Å."}]}, {"charge": 0, "method": "HSE06", "net_spin_μB": 0, "structure": "One Ba lies 2.29 Å beyond the sheet's outer plane of atoms, in line with a site of W along the normal, with 3 Se at 2.99 (×2) and 3.09 Å and 1 W at 3.91 Å. Of the host's atoms, these have drawn together: W–W from 3.29 to 2.87 Å.", "Bader_charges_e": ["Ba +1.42"], "one_electron_levels_in_the_gap_eV": {"HSE06": ["1.35: filled, 54% on W, 39% on Se, 7% on Ba", "1.95: empty, 48% on W, 31% on Se, 20% on Ba"], "r²SCAN+rVV10 with spin–orbit coupling": ["0.99 (×2): filled"]}, "nearest_atoms": ["Ba 0.00 0.00 3.98", "Se 1.71 -0.88 1.69", "Se -1.71 -0.88 1.69", "Se 0.00 2.06 1.67", "W 0.00 0.10 0.07"], "next_states_found": [{"higher_by_eV": {"HSE06": 0.07}, "net_spin_μB": 2, "structure": "One Ba lies 2.46 Å beyond the sheet's outer plane of atoms, in line with a site of W along the normal, with 3 Se at 3.09 (×2) and 3.21 Å and 1 W at 4.09 Å."}]}, {"charge": -1, "method": "HSE06", "net_spin_μB": 1, "structure": "One Ba lies 2.48 Å beyond the sheet's outer plane of atoms, in line with a site of W along the normal, with 3 Se at 3.12 (×2) and 3.27 Å and 1 W at 4.11 Å. Of the host's atoms, these have drawn together: W–W from 3.29 to 2.84 Å.", "largest_moments_μB": ["Ba 0.74"], "Bader_charges_e": ["Ba +0.90"], "one_electron_levels_in_the_gap_eV": {"HSE06": ["0.16: up, filled, 67% on W, 32% on Se", "1.38: up, filled, 56% on W, 40% on Se", "1.66: up, filled, 69% on Ba, 18% on Se, 13% on W", "0.16: down, filled, 67% on W, 32% on Se", "1.39: down, filled, 57% on W, 40% on Se"], "r²SCAN+rVV10 with spin–orbit coupling": ["1.00 (×2): filled", "1.17: filled"]}, "charge_correction_eV": 0.74, "nearest_atoms": ["Ba 0.00 0.00 4.17", "Se 1.70 -0.77 1.67", "Se -1.70 -0.77 1.67", "Se 0.00 2.13 1.69", "W 0.00 0.21 0.06"], "next_states_found": [{"higher_by_eV": {"HSE06": 0.06}, "net_spin_μB": 3, "structure": "One Ba lies 2.46 Å beyond the sheet's outer plane of atoms, in line with a site of W along the normal, with 3 Se at 3.14 (×2) and 3.24 Å and 1 W at 4.09 Å."}, {"higher_by_eV": {"HSE06": 0.09}, "net_spin_μB": 1, "structure": "One Ba lies 2.46 Å beyond the sheet's outer plane of atoms, in line with a site of W along the normal, with 3 Se at 3.15 (×2) and 3.23 Å and 1 W at 4.10 Å. Its moments are opposed (a broken-symmetry state), so this isn't a true gap between multiplets."}]}], "lowest_neutral_shapes_of_the_search": [{"method": "r²SCAN+rVV10, roughly, in the small cell", "above_the_lowest_eV": 0.0, "net_spin_μB": 0, "structure": "One Ba lies 2.27 Å beyond the sheet's outer plane of atoms, in line with a site of W along the normal, with 3 Se at 2.99 (×2) and 3.06 Å and 1 W at 3.90 Å. Of the host's atoms, these have drawn together: W–W from 3.30 to 2.90 Å."}, {"method": "r²SCAN+rVV10, roughly, in the small cell", "above_the_lowest_eV": 0.12, "net_spin_μB": 2, "structure": "One Ba lies 2.48 Å beyond the sheet's outer plane of atoms, in a hollow, with 3 Se at 3.13 and 3.17 (×2) Å."}], "run_times": ["r²SCAN+rVV10 single point in our DFT code (48 atoms): 18 s on 4 vCPUs (AMD EPYC).", "r²SCAN+rVV10 rough relaxations of the search, up to eight in turn, in our DFT code, 17 runs (49 atoms): 79 to 3,755 s each on 4 vCPUs (AMD EPYC 9755).", "relaxations with a learned potential, and not DFT (49 atoms): 2 s on one shared H100.", "r²SCAN+rVV10 single point in our DFT code, 6 runs (108 to 109 atoms): 36 to 242 s each on 16 vCPUs (AMD EPYC, AMD EPYC 9755, Intel Xeon 6975P-C).", "r²SCAN+rVV10 relaxation in our DFT code, 16 runs (109 atoms): 126 to 1,177 s each on 16 vCPUs (AMD EPYC 9755, Intel Xeon Platinum 8375C).", "HSE06 single point in our DFT code (108 atoms): 14 s on one H200.", "HSE06 relaxation in our DFT code, 17 runs (109 atoms): 13 to 47 s each on one H100.", "HSE06 search for a lower electronic state in our DFT code, 5 runs (109 atoms): 50 to 80 s each on one H100.", "r²SCAN+rVV10 search for a lower electronic state in our DFT code, 5 runs (109 atoms): 569 to 774 s each on 16 vCPUs (AMD EPYC 9755).", "screened hybrid single point in our DFT code (108 atoms): 24 s on one H100.", "screened hybrid single point with a search for a lower electronic state in our DFT code, 4 runs (109 atoms): 39 to 145 s each on one H100.", "rev-vdW-DF2 single point in our DFT code (108 atoms): 27 s on 16 vCPUs (AMD EPYC).", "rev-vdW-DF2 relaxation with a search for a lower electronic state in our DFT code, 4 runs (109 atoms): 88 to 403 s each on 16 vCPUs (AMD EPYC 9755, Intel Xeon 6975P-C).", "r²SCAN+rVV10 spin–orbit single point in our DFT code (108 atoms): 14 s on one H100.", "r²SCAN+rVV10 spin–orbit single point with a search for a lower electronic state in our DFT code, 4 runs (109 atoms): 22 to 52 s each on one H100."]}